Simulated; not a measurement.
{"formula": "CaMg30TiO32", "space_group": "P4/mmm", "property": "relaxed structure and formation energy", "method": {"name": "r²SCAN+U (U = 1.4 eV on Ti)", "program": "dft", "known_error": "On oxides and halides with a U in our tests, it missed measured formation enthalpies by 0.03 eV per atom and volumes by 1% on average. Its competing phases and elements may have used any of our builds. Put on one zero, their energies agreed within 0.13 meV per atom in nine of ten, but about one magnetic run in fifty ended in another state."}, "notes": ["A learned potential took the relaxation's first steps, and DFT finished it. No distortion of lower symmetry was looked for, except any that an order of spins or orbitals brings, so the crystal may be unstable against one.", "The hull is built from a list of measured and predicted phases of these elements, in the same method. Most of those were relaxed by a learned potential and then loosely by DFT, which in a few left the potential's cell as it was.", "The energies of the metals with a U, and of O₂, F₂ and Cl₂, each have a shift that is fitted to measured formation enthalpies.", "A label such as Mg1 counts that element's sites, in the structure's order.", "The formation energy is relative to fcc Ca, hcp Mg, Ti's fitted energy and O₂'s fitted energy.", "In our tests on oxides, the gap in r²SCAN with a U missed measured ones by 0.5 eV on average, and was about as often too wide as too narrow.", "r²SCAN+U can choose the wrong magnetic order, or give one to a crystal that really has none."], "caution": "Some of these results are doubtful; see the notes after them.", "structure": {"cell": {"a": 8.468, "c": 8.489}, "sites": [["Ca", "1a", 0, 0, 0], ["Mg", "1b", 0, 0, 0.5], ["Mg", "1d", 0.5, 0.5, 0.5], ["Mg", "2e", 0, 0.5, 0.5], ["Mg", "2f", 0, 0.5, 0], ["Mg", "4j", 0.2509, 0.2509, 0], ["Mg", "4k", 0.2503, 0.2503, 0.5], ["Mg", "8s", 0.2532, 0, 0.2535], ["Mg", "8t", 0.2502, 0.5, 0.2517], ["Ti", "1c", 0.5, 0.5, 0], ["O", "2g", 0, 0, 0.2625], ["O", "2h", 0.5, 0.5, 0.261], ["O", "4i", 0, 0.5, 0.2527], ["O", "4l", 0.2621, 0, 0], ["O", "4m", 0.2517, 0, 0.5], ["O", "4n", 0.2469, 0.5, 0], ["O", "4o", 0.2488, 0.5, 0.5], ["O", "8r", 0.2499, 0.2499, 0.2496]], "relaxed_in": "r²SCAN+U (U = 1.4 eV on Ti)", "before_relaxation": {"source": "a calculated one from the Materials Project", "space_group": "P4/mmm", "cell": {"a": 8.463, "c": 8.485}, "sites": [["Ca", "1a", 0, 0, 0], ["Mg", "1b", 0, 0, 0.5], ["Mg", "1d", 0.5, 0.5, 0.5], ["Mg", "2e", 0, 0.5, 0.5], ["Mg", "2f", 0, 0.5, 0], ["Mg", "4j", 0.2516, 0.2516, 0], ["Mg", "4k", 0.2501, 0.2501, 0.5], ["Mg", "8s", 0.2535, 0, 0.2536], ["Mg", "8t", 0.2507, 0.5, 0.2522], ["Ti", "1c", 0.5, 0.5, 0], ["O", "2g", 0, 0, 0.2629], ["O", "2h", 0.5, 0.5, 0.2614], ["O", "4i", 0, 0.5, 0.2528], ["O", "4l", 0.2626, 0, 0], ["O", "4m", 0.2519, 0, 0.5], ["O", "4n", 0.2473, 0.5, 0], ["O", "4o", 0.2486, 0.5, 0.5], ["O", "8r", 0.25, 0.25, 0.2496]]}}, "values": {"formation_energy_eV_per_atom": -3.013, "energy_above_hull_meV_per_atom": 32, "band_gap_eV": 1.54, "density_g_per_cm3": 3.63, "volume_Å3_per_atom": 9.51, "magnetic_order": "ferromagnetic", "kind_of_order_is_decided_in_this_method": false, "net_moment_μB_per_formula_unit": 2.0, "dimensions_of_bonding": 3, "is_polar": false, "nearest_neighbours_Å": {"Mg–O": 2.01, "Ti–O": 2.14, "Ca–O": 2.22}, "neighbours": {"Ca": "6 O (4 at 2.22 and 2 at 2.23 Å) [CaO₆ octahedron]", "Mg1, Mg2, Mg3 and Mg4": "6 O at 2.01 to 2.14 Å [MgO₆ octahedron]", "Mg5, Mg6, Mg7 and Mg8": "6 O at 2.09 to 2.15 Å [MgO₆ octahedron, angles 87 to 95°]", "Ti": "6 O (4 at 2.14 and 2 at 2.22 Å) [TiO₆ octahedron]", "O1 and O4": "5 Mg at 2.01 to 2.15 Å and 1 Ca at 2.22 to 2.23 Å", "O2 and O6": "5 Mg at 2.03 to 2.14 Å and 1 Ti at 2.14 to 2.22 Å", "O3, O5, O7 and O8": "6 Mg at 2.09 to 2.14 Å"}, "shortest_distances_of_other_pairs_Å": {"Mg–Mg": 2.96, "Mg–Ti": 2.98, "Ca–Mg": 3.01}, "lowest_mixture_of_other_formulas": [{"formula": "MgO", "space_group": "Fm-3m", "share_of_atoms": 0.938, "formation_energy_eV_per_atom": -3.047, "structure_is_from": "the Materials Project"}, {"formula": "CaTi2O4", "space_group": "Cmcm", "share_of_atoms": 0.036, "formation_energy_eV_per_atom": -3.281, "structure_is_from": "the Materials Project"}, {"formula": "CaO", "space_group": "Fm-3m", "share_of_atoms": 0.021, "formation_energy_eV_per_atom": -3.293, "structure_is_from": "the Materials Project"}, {"formula": "Ti", "share_of_atoms": 0.005}], "energy_above_that_mixture_meV_per_atom": 32}, "notes_on_the_results": {"notes": ["Through its 6 O, Ca shares edges with 12 Mg, and corners with 6 Mg. Through its 6 O, each Mg shares edges with 0 to 1 Ca, 10 to 12 Mg and 0 to 1 Ti, and corners with 0 to 2 Ca, 2 to 6 Mg (Mg–O–Mg 175 to 180°) and 0 to 2 Ti. Through its 6 O, Ti shares edges with 12 Mg, and corners with 6 Mg.", "The lowest calculated mixture of competing phases rests on the fitted energy of Ti, with which that metal's compounds are usually off by 0.1 eV for each of its atoms, and seldom by over 0.3. Alloys and other metal-rich compounds of Ti are left out in r²SCAN+U, and one of them might lower the mixture.", "The magnetic order is undecided, since the lowest states are too close to rank with confidence. The spins lie 8.5 Å or more apart and hardly couple, so they would be paramagnetic at all but the lowest temperatures.", "Occupations of the d shells' natural orbitals, out of 1 for each spin, with U = 1.4 eV on Ti: Ti, majority 0.98 × 2, 0.17, 0.14, 0.08 and minority 0.15, 0.13, 0.07, 0.06 × 2.", "The electrons with a U may settle in several states, and this is the lowest that a search found in this cell.", "Whether the band gap is direct is left open, since the calculated cell is nearly 32 copies of a smaller one, whose bands it folds together."]}, "run_times": {"relaxation_and_ground_state": ["The learned potential PET-MAD, first guess at the structure, which DFT may not use (64 atoms): 17 s on 4 vCPUs (AMD EPYC).", "r²SCAN+U single point, 8 runs (spin-polarised): from 28 s (64 atoms, 3×3×3 k-mesh, light settings) to 1.8 min (128 atoms, 8 k-points, light settings) on 4 vCPUs, summing to 7.8 min.", "r²SCAN+U single point, 4 runs (spin-polarised): from 38 s (128 atoms, 8 k-points, light settings) to 1.7 min (128 atoms, 48 k-points) on 16 vCPUs (AMD EPYC), summing to 3.9 min.", "r²SCAN+U single point (128 atoms, 8 k-points, spin-polarised, light settings): 4 s on one H100 GPU.", "r²SCAN+U search for the lowest filling of the orbitals (64 atoms, 4 k-points, spin-polarised, light settings): 3.8 min on 16 vCPUs (AMD EPYC).", "r²SCAN+U search for the lowest filling of the orbitals (64 atoms, 4 k-points, spin-polarised, light settings): 77 s on 4 vCPUs (Intel Xeon Platinum 8259CL).", "r²SCAN+U relaxation (64 atoms, 36 k-points, spin-polarised, 6 steps): 46 s on 16 vCPUs (AMD EPYC).", "r²SCAN+U single point (64 atoms, 3×3×3 k-mesh, light settings): 37 s on 4 vCPUs (Intel Xeon Platinum 8488C).", "r²SCAN+U single point with band energies (64 atoms, 96 k-points, bands at 52 k-points, spin-polarised): 2.5 min on 16 vCPUs (AMD EPYC).", "r²SCAN+U single point with band energies (64 atoms, 96 k-points, bands at 47 k-points, spin-polarised): 6 s on one H100 GPU.", "Together these used 3.6 vCPU-hours and 9 s of an H100."]}}